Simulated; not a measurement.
{"formula": "MnFeAl2", "space_group": "P4/mmm", "property": "altermagnetism and spin splitting", "method": {"name": "r²SCAN", "program": "dft", "known_error": "Its classing of a given order agreed with a second analysis for all 137 antiferromagnets in our tests, so it is as sure as the calculated order and structure."}, "notes": ["These values belong to the calculated collinear order, which may well not be the real one, and another order would have others.", "The remaining notes are on the crystal's structure and ground state.", "r²SCAN can give a metal moments that are too large, or that the real one lacks, and can choose the wrong order."], "values": {"is_altermagnet": false, "largest_spin_moment_within_a_sphere_μB": 3.16}, "structure": {"cell": {"a": 3.812, "c": 3.677}, "sites": [["Mn", "1a", 0, 0, 0], ["Fe", "1c", 0.5, 0.5, 0], ["Al", "2e", 0, 0.5, 0.5]], "relaxed_in": "r²SCAN", "starting_structure": "a calculated one from the Alexandria database"}, "ground_state": {"method": "r²SCAN", "program": "dft", "energy_above_hull_meV_per_atom": 0, "magnetic_order": "antiferromagnetic"}, "notes_on_the_results": {"notes": ["In the calculated order, spins are parallel out to 2.70 Å, and opposed in all of the Fe–Fe pairs at 3.68 Å and in all of the Mn–Mn pairs at 3.68 Å. The real crystal's pattern can be another.", "It isn't an altermagnet, since a translation takes one spin's atoms to the other's, which makes the two spins' bands the same at every k-point. None of the orders that were searched is one."]}}